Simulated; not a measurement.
{"formula": "BaCo2V2O8", "space_group": "R-3", "property": "electronic permittivity and Born charges", "method": {"name": "HSE06 perturbation theory, with the ions held, on the structure from r²SCAN+U (U = 2.3 eV on Co and 1 eV on V), in its magnetic order", "program": "dft", "known_error": "In our tests of HSE06 on 15 magnetic insulators, beside four in which it gave no value or didn't finish, the electronic permittivity was typically 6% from the measured one, and no crystal's mean error was much over 10%, except in two compounds of Eu, whose values were 20 and 51% too high."}, "notes": ["The indices and the reflectance, at normal incidence, hold well below the gap and above the vibrations, and the polarisability is by Clausius and Mossotti's relation. A single permittivity is a mean over directions, and the single index and the reflectance follow from the mean electronic permittivity. The principal indices are listed lowest first, and the birefringence is their spread.", "Tensors have x along a and y in the plane of a and b, and a Born tensor is that of the atom at its site's listed position, with a row for each direction of the field. An element's sites are numbered in the structure's order.", "The structure's stability wasn't tested in HSE06.", "The remaining notes are on the crystal's structure and ground state.", "In our tests on oxides, the gap in r²SCAN with a U missed measured ones by 0.5 eV on average, and was about as often too wide as too narrow.", "r²SCAN+U can choose the wrong magnetic order, or give one to a crystal that really has none."], "caution": "The crystal's structure or ground state is in some doubt; see the notes after the results.", "structure": {"cell": {"a": 5.077, "c": 22.474}, "sites": [["Ba", "3a", 0, 0, 0], ["Co", "6c", 0, 0, 0.1714], ["V", "6c", 0, 0, 0.4238], ["O", "6c", 0, 0, 0.35], ["O", "18f", 0.014, 0.3323, 0.1135]], "relaxed_in": "r²SCAN+U (U = 2.3 eV on Co and 1 eV on V)", "starting_structure": "a calculated one from the Open Quantum Materials Database"}, "values": {"electronic_permittivity": 4.08, "refractive_index": 2.02, "principal_refractive_indices": [1.976, 2.043, 2.043], "birefringence": 0.068, "reflectance_below_the_gap": 0.114, "electronic_polarisability_Å3_per_formula_unit": 20.2, "electronic_permittivity_tensor": [[4.18, 0, 0], [0, 4.18, 0], [0, 0, 3.9]], "born_charges_e": [{"site": "Ba", "mean": 2.8, "tensor": [[2.77, 0.08, 0], [-0.08, 2.77, 0], [0, 0, 2.86]]}, {"site": "Co", "mean": 2.39, "tensor": [[2.49, -0.03, 0], [0.03, 2.49, 0], [0, 0, 2.18]]}, {"site": "V", "mean": 4.0, "tensor": [[4.08, 0, 0], [0, 4.08, 0], [0, 0, 3.84]]}, {"site": "O1", "mean": -1.75, "tensor": [[-1.05, 0, 0], [0, -1.05, 0], [0, 0, -3.15]]}, {"site": "O2", "mean": -2.01, "tensor": [[-1.67, -0.88, 0.55], [-0.87, -2.93, 0.83], [0.44, 0.64, -1.43]]}]}, "ground_state": {"method": "r²SCAN+U", "program": "dft", "energy_above_hull_meV_per_atom": 8, "magnetic_order": "antiferromagnetic"}, "notes_on_the_results": {"notes": ["The remaining notes are on the crystal's structure and ground state.", "The crystal lies 8 meV per atom above another structure of this formula, a measured one (COD 1560796) in space group I4_1/acd."]}, "run_times": {"this_property": ["HSE06 single point (13 atoms, 32 k-points, spin-polarised): 2.2 min on 16 vCPUs (Intel Xeon).", "HSE06 DFPT permittivity and Born charges with their ground state (13 atoms, 32 k-points, further k-points of its own for the field's response, spin-polarised): 6.5 min on 16 vCPUs (Intel Xeon).", "Together these used 2.3 vCPU-hours."]}}